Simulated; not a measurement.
{"formula": "Bi2CuTiO6", "space_group": "P2_1/c", "property": "band gap", "method": {"name": "HSE06, without phonons or spin–orbit coupling, but for the values that name the coupling", "program": "dft", "known_error": "In our tests on nine magnetic oxides of copper, HSE06's gap was always wider than the measured one, by 1.4 eV on average."}, "notes": ["Whether the gap is direct is judged in the zone of the magnetic cell, which is twice as large as the crystal's primitive cell and folds its bands.", "Excitations within a partly filled d shell can absorb light far below this gap.", "That is with the moments along c, and is only an estimate, since a magnet's band edges may be other states in the two methods.", "The remaining notes are on the crystal's structure and ground state.", "r²SCAN binds monovalent Cu in oxides too weakly against divalent Cu and the metal, by about 0.1 eV for each Cu atom in our test against measurement. So it makes Cu₂O unstable against CuO and Cu, though the real one is stable.", "r²SCAN can choose the wrong magnetic order, or give one to a crystal that really has none."], "structure": {"cell": {"a": 5.309, "b": 5.496, "c": 9.838, "beta": 121.1}, "sites": [["Bi", "4e", 0.2192, 0.0474, 0.7391], ["Cu", "2a", 0, 0, 0], ["Ti", "2d", 0.5, 0, 0.5], ["O", "4e", 0.1579, 0.2044, 0.4568], ["O", "4e", 0.2345, 0.7116, 0.4371], ["O", "4e", 0.3893, 0.0433, 0.2794]], "relaxed_in": "r²SCAN", "starting_structure": "a calculated one from the Alexandria database"}, "values": {"band_gap_eV": 2.93, "gap_type": "indirect", "least_direct_gap_eV": 2.97, "band_gap_with_spin_orbit_eV": 2.9, "sizes_of_the_largest_moments_within_atomic_spheres_μB": {"Cu": 0.75}}, "ground_state": {"method": "r²SCAN", "program": "dft", "energy_above_hull_meV_per_atom": 88, "band_gap_eV": 1.29, "band_gap_with_spin_orbit_eV": 1.26, "magnetic_order": "antiferromagnetic"}, "notes_on_the_results": {"notes": ["The gap with spin–orbit coupling is HSE06's, less the 0.03 eV that the coupling takes from the gap in r²SCAN on this structure."]}, "run_times": {"this_property": ["HSE06 single point with band energies (40 atoms, 16 k-points, bands at 6 k-points, spin-polarised): 89 s on 32 vCPUs (AMD EPYC)."]}}